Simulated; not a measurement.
{"formula": "Cu3Se2Cl2", "space_group": "P2/m", "property": "relaxed structure and formation energy", "method": {"name": "r²SCAN", "program": "dft", "known_error": "On compounds other than oxides and halides in our tests, it missed measured formation enthalpies by 0.06 eV per atom and volumes by 1.6% on average. Its competing phases and elements may have used any of our builds. Put on one zero, their energies agreed within 0.13 meV per atom in nine of ten, but about one magnetic run in fifty ended in another state."}, "notes": ["The hull is built from a list of measured and predicted phases of these elements, in the same method. Most of those were relaxed by a learned potential and then loosely by DFT, which in a few left the potential's cell as it was.", "In our tests the cohesive energies of 22 transition metals missed by 0.4 eV per atom on average, and a compound carries its elements' errors in proportion.", "The states at the Fermi level are averaged over about 0.1 eV.", "A label such as Cu1 counts that element's sites, in the structure's order.", "The formation energy is relative to fcc Cu, trigonal Se and Cl₂ molecules.", "r²SCAN binds monovalent Cu in halides too weakly against divalent Cu and the metal, by 0.3 to 0.5 eV for each Cu atom in our tests against measurement. So it makes the real CuCl, CuBr and CuI unstable, and halides with less Cu too stable."], "caution": "Some of these results are doubtful; see the notes after them.", "values": {"formation_energy_eV_per_atom": -0.411, "energy_above_hull_meV_per_atom": 29, "cohesive_energy_eV_per_atom": 3.17, "band_gap_eV": 0.0, "states_at_fermi_level_per_eV_per_atom": 0.38, "unenhanced_sommerfeld_coefficient_mJ_per_K2_per_mol_of_atoms": 0.91, "density_g_per_cm3": 4.97, "volume_Å3_per_atom": 20.01, "magnetic_order": "ferromagnetic", "kind_of_order_is_decided_in_this_method": false, "net_moment_μB_per_formula_unit": 0.33, "dimensions_of_bonding": 3, "is_polar": false, "nearest_neighbours_Å": {"Cu–Cl": 2.29, "Cu–Se": 2.34}, "neighbours": {"Cu1": "2 Se at 2.44 Å and 4 Cl at 2.64 Å [CuSe₂Cl₄ octahedron]", "Cu2": "2 Cl at 2.29 and 2.45 Å and 2 Se at 2.34 Å [CuCl₂Se₂ tetrahedron, angles 97 to 119°]", "Se": "3 Cu (2 at 2.34 and 1 at 2.44 Å) and 1 Se at 2.39 Å", "Cl": "4 Cu (1 at 2.29, 1 at 2.45 and 2 at 2.64 Å)"}, "shortest_distances_of_other_pairs_Å": {"Cu–Cu": 3.14}, "lowest_mixture_of_other_formulas": [{"formula": "Cu3Cl4", "space_group": "I-42m", "share_of_atoms": 0.429, "formation_energy_eV_per_atom": -0.693, "structure_is_from": "OQMD"}, {"formula": "CuSe", "space_group": "P-3m1", "share_of_atoms": 0.408, "formation_energy_eV_per_atom": -0.203, "structure_is_from": "our own calculations"}, {"formula": "CuSe2Cl", "space_group": "P2_1/c", "share_of_atoms": 0.163, "formation_energy_eV_per_atom": -0.369, "structure_is_from": "the Materials Project"}], "energy_above_that_mixture_meV_per_atom": 29}, "structure": {"cell": {"a": 6.032, "b": 3.833, "c": 6.525, "beta": 111.77}, "sites": [["Cu", "1a", 0, 0, 0], ["Cu", "2n", 0.3612, 0.5, 0.6617], ["Se", "2m", 0.3133, 0, 0.848], ["Cl", "2n", 0.2145, 0.5, 0.2835]], "relaxed_in": "r²SCAN", "before_relaxation": {"source": "a calculated one from the Alexandria database", "space_group": "P-1", "cell": {"a": 3.89, "b": 6.03, "c": 6.583, "alpha": 109.82, "beta": 91.23, "gamma": 90.59}, "sites": [["Cu", "1a", 0, 0, 0], ["Cu", "2i", 0.4839, 0.368, 0.665], ["Se", "2i", 0.0077, 0.684, 0.1491], ["Cl", "2i", 0.4906, 0.2122, 0.2927]]}}, "notes_on_the_results": {"notes": ["DFT reaches this structure both by itself and after a learned potential has taken the relaxation's first steps. No distortion of lower symmetry was looked for, except any that an order of spins or orbitals brings, so the crystal may be unstable against one.", "The crystal's relaxation began in space group P-1 with 7 atoms in the primitive cell, and ended within 0.03 Å of the higher symmetry of space group P2/m.", "Through its 2 Se and 4 Cl, Cu1 shares edges with 2 Cu, and corners with 12 Cu (Cu–Se/Cl–Cu 108 to 130°). Through its 2 Se and 2 Cl, Cu2 shares an edge with 1 Cu, and corners with 8 Cu (Cu–Se/Cl–Cu 108 to 130°).", "Another structure of this formula, one from Alexandria in space group P-1, is level with the crystal, and has nearly the same volume.", "The magnetic order is undecided, since the lowest states are too close to rank with confidence. DFT often gives a metal weak moments that the real one lacks, so this one's may not be real."]}, "run_times": {"relaxation_and_ground_state": ["The learned potential PET-MAD, first guess at the structure, which DFT may not use (7 atoms): 8 s on 4 vCPUs (AMD EPYC).", "r²SCAN single point, 9 runs: from 14 s (7 atoms, 72 k-points, spin-polarised) to 50 s (7 atoms, 240 k-points, spin-polarised, light settings) on 4 vCPUs (Intel Xeon), summing to 4.0 min.", "r²SCAN single point, 4 runs (spin-polarised, light settings): from 9 s (14 atoms, 120 k-points) to 19 s (7 atoms, 240 k-points) on 16 vCPUs, summing to 51 s.", "r²SCAN relaxation, 4 runs (7 atoms): from 27 s (96 k-points, spin-polarised, 4 steps) to 83 s (288 k-points, 9 steps) on 4 vCPUs, summing to 3.9 min.", "r²SCAN relaxation (7 atoms, 616 k-points, spin-polarised, 6 steps): 38 s on 16 vCPUs (AMD EPYC).", "r²SCAN single point with band energies (7 atoms, 616 k-points, bands at 754 k-points, spin-polarised): 23 s on 16 vCPUs (AMD EPYC).", "Together these used 62 vCPU-minutes."]}}